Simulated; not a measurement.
{"formula": "V12MoSi3", "space_group": "Pmmm", "property": "optical response and colour of a metal", "method": {"name": "r²SCAN", "program": "dft", "known_error": "In our tests on 21 metals, its reflectance near 633 nm missed the measured one by 4 percentage points in the median, but by 19 to 28 in copper, TiN and AuAl₂, and in an earlier test by 38 in VN."}, "notes": ["The spectrum is that of independent particles, without local fields or spin–orbit coupling. The free electrons' damping isn't calculated, but taken as 0.1 eV. The transitions between bands are smeared by 0.1 eV, and their lifetimes, which would smooth peaks and dips, are left out.", "A reflectance is a flat surface's at normal incidence, and the colour is that of its mirror reflection in daylight. They and ε are means over polarisations. The film is free-standing and has that mean ε, and the sunlight is AM1.5G. The sphere is far smaller than the wavelength, and a value for a range is a mean over photon energy.", "The lowest plasmon is taken as the first energy at which ε₁ rises through zero with an ε₂ under 2, or under 5 if that zero is sharp. The strongest peak of energy loss can lie far higher. Over 8 eV ε₁ often grazes zero, so the plasmon can be many eV wide, and another zero could have counted. Its energy hasn't been tested against measurement."], "values": {"unscreened_plasma_energy_of_free_electrons_eV": 2.07, "polarisation_of_plasmon_and_onset": "none, as they are those of the mean ε", "lowest_plasmon_eV": 21.44, "interband_onset_eV": null, "reflectance_percent": {"450 nm": 59, "550 nm": 59, "633 nm": 63, "650 nm": 63}, "permittivity_at_633_nm": {"ε1": -5.0, "ε2": 29}, "interband_ε2": {"0.5 eV": 138, "0.75 eV": 86, "1 eV": 68, "1.25 eV": 52, "1.5 eV": 43, "2 eV": 28, "3 eV": 21, "5 eV": 11}, "plasmonic_quality_−ε1/ε2_at_633_nm": 0.17, "colour_CIELAB": {"L*": 82, "a*": 1, "b*": 1, "C*": 2}, "sunlight_absorbed_by_an_opaque_piece_percent": 34, "daylight_through_a_10_nm_film_percent": 16, "width_of_hyperbolic_range_eV": 0.0, "absorption_of_a_small_sphere_in_water_um2_per_um3": {"400 to 700 nm": 11, "700 to 1350 nm": 3.1}, "mean_interband_ε2_from_800_to_2500_nm": 71}, "structure": {"cell": {"a": 4.68, "b": 4.741, "c": 9.423}, "sites": [["V", "2i", 0.2491, 0, 0], ["V", "2j", 0.2561, 0, 0.5], ["V", "2r", 0, 0.5, 0.1272], ["V", "2r", 0, 0.5, 0.3735], ["V", "4v", 0.5, 0.2513, 0.2549], ["Mo", "1f", 0.5, 0.5, 0], ["Si", "1h", 0.5, 0.5, 0.5], ["Si", "2q", 0, 0, 0.2524]], "relaxed_in": "r²SCAN", "starting_structure": "a calculated one, made by putting other elements into a structure from the Materials Project or the Crystallography Open Database and relaxing it with the learned potential PET-OMat"}, "ground_state": {"method": "r²SCAN", "program": "dft", "energy_above_hull_meV_per_atom": 25, "magnetic_order": "none"}, "notes_on_the_results": {"notes": ["The free electrons' plasma energy is 2.07 eV (2.0 along a, 2.0 along b and 2.2 along c). With the transitions between bands, the lowest plasmon lies at 21.44 eV, where the mean ε₁ rises through zero and ε₂, with the free electrons' part, is 0.44.", "The mean ε₂ of the transitions between bands is already over 1 at 0.3 eV, the lowest energy that is looked at, so no onset is given. A clear window, in which it stays under 1 just above the plasmon, is looked for only where the plasmon lies under 5 eV.", "At 633 nm, depending on the polarisation, it reflects 63% along a, 61% along b and 64% along c, a contrast of 3 points.", "The absorption of a small sphere of it in water has no strong, clear peak between 0.5 and 5 eV, but rises to 51 μm² per μm³ by 5 eV. The sphere's plasmon needs ε₁ near −3.5 and a small ε₂.", "From 0.62 eV to 0.82 eV, ε₁ is negative for one polarisation and positive for another, and that is the widest of several such stretches. But to count as hyperbolic it has to be larger in size than ε₂ in both, and no such range is 0.05 eV wide. Within that stretch it comes nearest at 0.68 eV, where ε is −3.6 + 97i along a, −10 + 96i along b and 4.2 + 92i along c."]}, "run_times": {"this_property": ["r²SCAN single point with independent-particle optics (16 atoms, 294 k-points, 147-point k-mesh for the optics, 223 bands, k·p interpolation between the k-points): 1.9 min on 4 vCPUs (AMD EPYC)."]}}